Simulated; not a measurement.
{"formula": "La3PSe6", "space_group": "Cmc2_1", "property": "infrared spectrum", "method": {"name": "r²SCAN+rVV10, from the harmonic vibrations at Γ and the Born charges, with the response to a field in r²SCAN", "program": "dft", "known_error": "In our tests of r²SCAN on 200 measured infrared and Raman lines of 41 crystals, half of the frequencies were within 1.6% and nine in ten within 7%, soft ones worst, but no intensity was compared with a measurement."}, "notes": ["By symmetry, the optical modes are 13A2, seen in Raman spectra alone; and 16A1 + 12B1 + 16B2, seen in both Raman and infrared spectra.", "Only a few kinds of bond are examined in naming a mode's motion, so it may also stretch others.", "The lines are at their harmonic, transverse frequencies. Stability away from Γ wasn't calculated. Intensities are areas, averaged over directions and for a mole of the formula as it's written. A relative one has the largest as 100, and is null where symmetry forbids the line. Brackets give the direction of the field that is absorbed. Only the main shares of the kinetic energy are given.", "The remaining notes are on the crystal's structure and ground state.", "The gap in r²SCAN+rVV10 is typically 20 to 30% too narrow, by our tests."], "structure": {"cell": {"a": 11.411, "b": 14.042, "c": 7.535}, "sites": [["La", "4a", 0, 0.1045, 0], ["La", "8b", 0.1868, 0.3999, 0.0688], ["P", "4a", 0, 0.3186, 0.6541], ["Se", "4a", 0, 0.2813, 0.2193], ["Se", "4a", 0, 0.4698, 0.794], ["Se", "8b", 0.161, 0.0228, 0.2853], ["Se", "8b", 0.1595, 0.2454, 0.7796]], "relaxed_in": "r²SCAN+rVV10", "starting_structure": "a calculated one from the Alexandria database"}, "values": {"infrared_active_lines": 44, "strongest_line_cm-1": 154, "its_intensity_km_per_mol": 470, "total_intensity_km_per_mol": 2640, "highest_polar_longitudinal_frequency_cm-1": 342, "lines": [{"frequency_cm-1": 31, "symmetry": "A2", "relative_intensity": null, "raman_active": true, "kinetic_energy": "Se 76%"}, {"frequency_cm-1": 44, "symmetry": "A1 (∥ c)", "relative_intensity": 0, "raman_active": true, "kinetic_energy": "Se 72%"}, {"frequency_cm-1": 47, "symmetry": "A2", "relative_intensity": null, "raman_active": true, "kinetic_energy": "Se 50%, La 49%"}, {"frequency_cm-1": 47, "symmetry": "B1 (∥ a)", "relative_intensity": 0, "raman_active": true, "kinetic_energy": "Se 54%, La 39%"}, {"frequency_cm-1": 54, "symmetry": "B1 (∥ a)", "relative_intensity": 0, "raman_active": true, "kinetic_energy": "La 58%, Se 38%"}, {"frequency_cm-1": 60, "symmetry": "A1 (∥ c)", "relative_intensity": 0, "raman_active": true, "kinetic_energy": "Se 52%, La 46%"}, {"frequency_cm-1": 62, "symmetry": "B2 (∥ b)", "relative_intensity": 1, "raman_active": true, "kinetic_energy": "Se 49%, La 48%"}, {"frequency_cm-1": 66, "symmetry": "A1 (∥ c)", "relative_intensity": 0, "raman_active": true, "kinetic_energy": "La 66%, Se 34%"}, {"frequency_cm-1": 70, "symmetry": "A2", "relative_intensity": null, "raman_active": true, "kinetic_energy": "La 65%, Se 35%"}, {"frequency_cm-1": 74, "symmetry": "B2 (∥ b)", "relative_intensity": 2, "raman_active": true, "kinetic_energy": "La 52%, Se 44%"}, {"frequency_cm-1": 75, "symmetry": "B1 (∥ a)", "relative_intensity": 9, "raman_active": true, "kinetic_energy": "Se 53%, La 43%"}, {"frequency_cm-1": 78, "symmetry": "B2 (∥ b)", "relative_intensity": 0, "raman_active": true, "kinetic_energy": "La 52%, Se 46%"}, {"frequency_cm-1": 82, "symmetry": "A2", "relative_intensity": null, "raman_active": true, "kinetic_energy": "La 63%, Se 34%"}, {"frequency_cm-1": 86, "symmetry": "B2 (∥ b)", "relative_intensity": 3, "raman_active": true, "kinetic_energy": "Se 62%, La 30%"}, {"frequency_cm-1": 87, "symmetry": "A1 (∥ c)", "relative_intensity": 6, "raman_active": true, "kinetic_energy": "Se 73%, La 17%"}, {"frequency_cm-1": 89, "symmetry": "A2", "relative_intensity": null, "raman_active": true, "kinetic_energy": "La 73%, Se 27%"}, {"frequency_cm-1": 94, "symmetry": "B1 (∥ a)", "relative_intensity": 2, "raman_active": true, "kinetic_energy": "Se 88%"}, {"frequency_cm-1": 98, "symmetry": "A1 (∥ c)", "relative_intensity": 4, "raman_active": true, "kinetic_energy": "La 66%, Se 34%"}, {"frequency_cm-1": 99, "symmetry": "B2 (∥ b)", "relative_intensity": 3, "raman_active": true, "kinetic_energy": "Se 62%, La 30%"}, {"frequency_cm-1": 105, "symmetry": "B1 (∥ a)", "relative_intensity": 0, "raman_active": true, "kinetic_energy": "Se 90%"}, {"frequency_cm-1": 106, "symmetry": "A2", "relative_intensity": null, "raman_active": true, "kinetic_energy": "Se 81%, La 18%"}, {"frequency_cm-1": 106, "symmetry": "A1 (∥ c)", "relative_intensity": 0, "raman_active": true, "kinetic_energy": "Se 53%, La 46%"}, {"frequency_cm-1": 116, "symmetry": "A1 (∥ c)", "relative_intensity": 0, "raman_active": true, "kinetic_energy": "Se 87%"}, {"frequency_cm-1": 121, "symmetry": "A1 (∥ c)", "relative_intensity": 4, "raman_active": true, "kinetic_energy": "Se 92%", "motion": "stretches La–Se"}, {"frequency_cm-1": 121, "symmetry": "B1 (∥ a)", "relative_intensity": 7, "raman_active": true, "kinetic_energy": "Se 77%, La 23%"}, {"frequency_cm-1": 124, "symmetry": "B2 (∥ b)", "relative_intensity": 17, "raman_active": true, "kinetic_energy": "Se 80%, La 16%", "motion": "stretches La–Se"}, {"frequency_cm-1": 124, "symmetry": "A2", "relative_intensity": null, "raman_active": true, "kinetic_energy": "Se 74%, La 26%", "motion": "stretches La–Se"}, {"frequency_cm-1": 131, "symmetry": "A2", "relative_intensity": null, "raman_active": true, "kinetic_energy": "Se 76%, La 24%", "motion": "stretches La–Se"}, {"frequency_cm-1": 133, "symmetry": "A1 (∥ c)", "relative_intensity": 19, "raman_active": true, "kinetic_energy": "Se 69%, La 31%", "motion": "stretches La–Se"}, {"frequency_cm-1": 133, "symmetry": "B2 (∥ b)", "relative_intensity": 0, "raman_active": true, "kinetic_energy": "Se 70%, La 28%", "motion": "stretches La–Se"}, {"frequency_cm-1": 135, "symmetry": "A2", "relative_intensity": null, "raman_active": true, "kinetic_energy": "Se 93%", "motion": "stretches La–Se"}, {"frequency_cm-1": 137, "symmetry": "B1 (∥ a)", "relative_intensity": 39, "raman_active": true, "kinetic_energy": "Se 73%, La 27%", "motion": "stretches La–Se"}, {"frequency_cm-1": 139, "symmetry": "B2 (∥ b)", "relative_intensity": 58, "raman_active": true, "kinetic_energy": "Se 66%, La 32%", "motion": "stretches La–Se"}, {"frequency_cm-1": 140, "symmetry": "B1 (∥ a)", "relative_intensity": 2, "raman_active": true, "kinetic_energy": "Se 57%, La 42%", "motion": "stretches La–Se"}, {"frequency_cm-1": 144, "symmetry": "B2 (∥ b)", "relative_intensity": 26, "raman_active": true, "kinetic_energy": "Se 83%, La 16%"}, {"frequency_cm-1": 145, "symmetry": "A2", "relative_intensity": null, "raman_active": true, "kinetic_energy": "Se 66%, La 34%", "motion": "stretches La–Se"}, {"frequency_cm-1": 149, "symmetry": "A1 (∥ c)", "relative_intensity": 28, "raman_active": true, "kinetic_energy": "Se 58%, La 42%", "motion": "stretches La–Se"}, {"frequency_cm-1": 150, "symmetry": "B1 (∥ a)", "relative_intensity": 0, "raman_active": true, "kinetic_energy": "Se 67%, La 33%", "motion": "stretches La–Se"}, {"frequency_cm-1": 151, "symmetry": "B2 (∥ b)", "relative_intensity": 6, "raman_active": true, "kinetic_energy": "La 51%, Se 49%", "motion": "stretches La–Se"}, {"frequency_cm-1": 152, "symmetry": "A1 (∥ c)", "relative_intensity": 45, "raman_active": true, "kinetic_energy": "Se 73%, La 26%", "motion": "stretches La–Se"}, {"frequency_cm-1": 154, "symmetry": "B1 (∥ a)", "relative_intensity": 100, "raman_active": true, "kinetic_energy": "Se 60%, La 40%", "motion": "stretches La–Se"}, {"frequency_cm-1": 156, "symmetry": "B2 (∥ b)", "relative_intensity": 8, "raman_active": true, "kinetic_energy": "Se 85%", "motion": "stretches La–Se"}, {"frequency_cm-1": 160, "symmetry": "A1 (∥ c)", "relative_intensity": 3, "raman_active": true, "kinetic_energy": "Se 72%, La 26%", "motion": "stretches La–Se"}, {"frequency_cm-1": 164, "symmetry": "B2 (∥ b)", "relative_intensity": 7, "raman_active": true, "kinetic_energy": "La 53%, Se 47%", "motion": "stretches La–Se"}, {"frequency_cm-1": 165, "symmetry": "A2", "relative_intensity": null, "raman_active": true, "kinetic_energy": "Se 78%, La 21%", "motion": "bends PSe₃ groups"}, {"frequency_cm-1": 170, "symmetry": "A2", "relative_intensity": null, "raman_active": true, "kinetic_energy": "Se 88%", "motion": "stretches La–Se"}, {"frequency_cm-1": 177, "symmetry": "B2 (∥ b)", "relative_intensity": 13, "raman_active": true, "kinetic_energy": "Se 79%, La 18%", "motion": "stretches La–Se"}, {"frequency_cm-1": 181, "symmetry": "B1 (∥ a)", "relative_intensity": 3, "raman_active": true, "kinetic_energy": "Se 72%, La 27%", "motion": "stretches La–Se"}, {"frequency_cm-1": 182, "symmetry": "A1 (∥ c)", "relative_intensity": 18, "raman_active": true, "kinetic_energy": "Se 85%", "motion": "bends PSe₃ groups"}, {"frequency_cm-1": 185, "symmetry": "B2 (∥ b)", "relative_intensity": 0, "raman_active": true, "kinetic_energy": "Se 85%", "motion": "stretches La–Se"}, {"frequency_cm-1": 187, "symmetry": "A1 (∥ c)", "relative_intensity": 15, "raman_active": true, "kinetic_energy": "Se 52%, La 47%", "motion": "stretches La–Se"}, {"frequency_cm-1": 295, "symmetry": "B2 (∥ b)", "relative_intensity": 20, "raman_active": true, "kinetic_energy": "P 81%, Se 18%", "motion": "stretches P–Se"}, {"frequency_cm-1": 297, "symmetry": "A1 (∥ c)", "relative_intensity": 15, "raman_active": true, "kinetic_energy": "P 79%, Se 20%", "motion": "stretches P–Se"}, {"frequency_cm-1": 325, "symmetry": "B2 (∥ b)", "relative_intensity": 18, "raman_active": true, "kinetic_energy": "P 77%, Se 23%", "motion": "stretches P–Se"}, {"frequency_cm-1": 330, "symmetry": "A1 (∥ c)", "relative_intensity": 6, "raman_active": true, "kinetic_energy": "P 77%, Se 23%", "motion": "stretches P–Se"}, {"frequency_cm-1": 332, "symmetry": "B1 (∥ a)", "relative_intensity": 52, "raman_active": true, "kinetic_energy": "P 79%, Se 20%", "motion": "stretches P–Se antisymmetrically"}, {"frequency_cm-1": 340, "symmetry": "A2", "relative_intensity": null, "raman_active": true, "kinetic_energy": "P 78%, Se 21%", "motion": "stretches P–Se antisymmetrically"}]}, "ground_state": {"method": "r²SCAN+rVV10", "program": "dft", "energy_above_hull_meV_per_atom": 133, "magnetic_order": "none"}, "notes_on_the_results": {"notes": ["The Born charges, as means over directions and each element's atoms, are 4.02 for La, 1.79 for P and −2.31 for Se. A line's dipole needn't follow from the mean Born charges, since their principal values run from 3.30 to 4.92 for La, from 1.29 to 2.23 for P and from −3.29 to −1.25 for Se."]}, "run_times": {"this_property": ["r²SCAN+rVV10 finite-difference Γ-point phonons with their ground state (20 atoms, 24 k-points): 2.9 min on 16 vCPUs (AMD EPYC).", "r²SCAN DFPT permittivity and Born charges with their ground state (20 atoms, 24 k-points, further k-points of its own for the field's response): 48 s on 16 vCPUs (AMD EPYC).", "Together these used 60 vCPU-minutes."]}}